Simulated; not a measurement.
{"molecule": "HfF4(PMe3)", "what": "The cross section and rate for the ionisation of tetrafluoro(trimethylphosphine)hafnium by electrons, with its polarisability, in the gas", "formula": "C3H9F4HfP", "ligands": {"PMe3": "trimethylphosphine"}, "about": "Each species is calculated as one molecule in vacuum, in its lowest form found. Molecules are chosen to fill series, and some have never been made.", "series": ["The ions of MF4(PMe3), in the gas", "The ions of Hf(PMe3)X4, in the gas", "The ions of HfF4L (L neutral), in the gas"], "method": {"structure": "The lowest form found of the neutral, a singlet, from starts that the learned potential OrbMol-v2 proposed. It was relaxed in ωB97X-D3(BJ), in PySCF.", "cross_section": "The binary-encounter-Bethe (BEB) model of Kim and Rudd (Phys. Rev. A 50, 3954), a formula with no fitted constant, on the binding and kinetic energies of Hartree–Fock orbitals from PySCF 2.15.1. Those are in def2-TZVP. The level with the largest share (96%) of the orbital that ωB97X-D3(BJ)'s ion lacks is moved to ωB97M-V's vertical ionisation energy, as is any that lies above that, and the others keep Hartree–Fock's energies, which are often too deep. The rates depend strongly on those levels, so they're rougher than the peak. It's the total over all the ions that a collision gives, but leaves out excitation followed by autoionisation. Orbitals of like energies are listed together. Atoms beyond Ne have that basis uncontracted, and SBKJC core potentials, after Huo and Kim (Chem. Phys. Lett. 319, 576). Ionisation from those cores is left out.", "on_G₀W₀'s_levels": "The same sum, on ωB97X-D3(BJ)'s orbitals in that basis, with their binding energies from PySCF's G₀W₀ (density-fitted, by analytic continuation), and with no level moved. Each estimates a band of the photoelectron spectrum, without spin–orbit coupling, though beyond about 20 eV a real band often breaks up into satellites. Levels that DFT puts deeper than 40 eV only keep DFT's energies, and are marked so. A level's make-up is Löwdin's, in the free atoms' orbitals.", "dipole_and_polarisability": "ωB97M-V without its VV10 term, in PySCF, with all electrons in x2c-TZVPPall and diffuse functions. The polarisability is the electronic part alone, from the dipole in small static fields."}, "checks_against_measurements": ["On 1 measured peak cross section of a transition metal's compound, BEB on Hartree–Fock's levels is off by 0.30 Å² (2.0%), but that is too few to judge. BEB on G₀W₀'s levels is off by 9.7%.", "The rates, and the cross sections away from the peak, aren't checked.", "On 23 measured first photoelectron bands of transition metals' compounds (mostly closed shells), G₀W₀ is off by a mean of 0.25 eV (2.6%) and at most 0.7 eV, which passes the limit of 5% that was set beforehand. Their deeper levels aren't checked.", "On 16 measured polarisabilities (of hydrides, halides, three metallocenes and OsO4), ωB97M-V is off by a mean of 0.31 Å³ (3.6%), which passes the limit of 6% that was set beforehand, as do its trends. It had no case like this one, so this counts as unchecked."], "vertical_ionisation_energy_eV": {"ωB97M-V": 9.96, "PBE0-D3(BJ)": 9.73, "r²SCAN-D4": 9.5, "B2GP-PLYP-D3(BJ)": 9.9}, "Hartree–Fock_orbitals_[binding_eV,kinetic_eV,electrons]": [[10.9, 27.8, 2, "moved to the ionisation energy"], [13.7, 29.2, 4], [15.5, 27.9, 2], [16.0, 36.3, 4], [16.1, 73.6, 4], [16.6, 74.1, 6], [16.6, 81.9, 2], [16.8, 37.4, 4], [17.0, 65.6, 2], [17.4, 69.8, 4], [17.6, 45.9, 2], [17.8, 79.0, 6], [20.7, 22.8, 2], [26.5, 33.6, 4], [29.0, 24.7, 2], [40.4, 101.2, 6], [41.6, 105.0, 2], [47.0, 49.3, 6], [82.8, 33.2, 2], [306.3, 435.9, 6], [714.3, 1013.4, 8]], "BEB_cross_section_Å²": {"10 eV": 0.00575, "12 eV": 0.301, "15 eV": 0.885, "20 eV": 3.68, "30 eV": 9.47, "50 eV": 15.1, "70 eV": 17.1, "100 eV": 17.5, "200 eV": 15.0, "500 eV": 9.37, "1000 eV": 5.83}, "its_peak": {"eV": 93, "Å²": 17.5}, "BEB_rate_coefficient_for_Maxwellian_electrons_m³_per_s": {"kT = 2 eV": {"value": 1.7e-16, "with_the_methods'_highest_and_lowest_ionisation_energies": [1.7e-16, 2.2e-16]}, "kT = 3 eV": {"value": 1.7e-15, "with_the_methods'_highest_and_lowest_ionisation_energies": [1.7e-15, 1.9e-15]}, "kT = 5 eV": {"value": 1.4e-14, "with_the_methods'_highest_and_lowest_ionisation_energies": [1.4e-14, 1.5e-14]}, "kT = 10 eV": {"value": 9.1e-14, "with_the_methods'_highest_and_lowest_ionisation_energies": [9.1e-14, 9.3e-14]}}, "on_G₀W₀'s_levels": {"G₀W₀_levels_[binding_eV,kinetic_eV,electrons,make-up]": [[10.2, 32.5, 2, "51% P 3p"], [12.8, 30.5, 4, "60% C 2p"], [13.8, 84.6, 4, "98% F 2p"], [14.3, 82.9, 8, "96% F 2p"], [14.6, 29.6, 2, "57% C 2p, 38% H 1s"], [14.9, 63.9, 4, "64% F 2p"], [14.9, 69.6, 2, "72% F 2p"], [15.1, 43.4, 4, "40% C 2p, 29% F 2p"], [15.4, 76.0, 6, "83% F 2p"], [15.8, 26.5, 4, "55% C 2p, 28% H 1s"], [16.2, 24.8, 2, "52% C 2p, 27% H 1s"], [18.7, 23.4, 2, "38% C 2p, 27% P 3s"], [23.4, 34.5, 4, "52% C 2s, 35% H 1s"], [25.2, 24.3, 2, "41% C 2s, 24% P 3s"], [34.9, 106.8, 6, "87% F 2s"], [35.6, 106.0, 2, "89% F 2s"], [42.2, 44.8, 6, "92% Hf 5p", "DFT's"], [74.1, 33.6, 2, "98% Hf 5s", "DFT's"], [280.3, 435.5, 6, "99% C 1s", "DFT's"], [672.7, 1012.9, 8, "100% F 1s", "DFT's"]], "BEB_cross_section_Å²": {"12 eV": 0.226, "15 eV": 1.11, "20 eV": 5.37, "30 eV": 12.1, "50 eV": 18.3, "70 eV": 20.3, "100 eV": 20.5, "200 eV": 17.3, "500 eV": 10.7, "1000 eV": 6.62}, "its_peak": {"eV": 88, "Å²": 20.6}, "BEB_rate_coefficient_for_Maxwellian_electrons_m³_per_s": {"kT = 2 eV": 2e-16, "kT = 3 eV": 2.2e-15, "kT = 5 eV": 1.8e-14, "kT = 10 eV": 1.2e-13}, "agreement": "Its first level, at 10.22 eV, is 3% above ωB97M-V's vertical ionisation energy. Its peak is 18% above that on Hartree–Fock's levels, and its rate at kT = 3 eV is 31% above theirs."}, "in_ωB97M-V": {"dipole_moment_D": 6.48, "mean_polarisability_Å³": 14.7}, "atoms_in_ωB97X-D3(BJ)_Å": "Hf 0.000 0.000 0.000; F 1.923 -0.095 0.139; F -0.956 -1.676 -0.072; F -0.435 0.544 1.799; F -0.746 1.496 -0.969; C 1.457 -2.355 -2.759; P 0.598 -0.761 -2.604; C 1.664 0.413 -3.491; C -0.864 -0.933 -3.669; H 2.404 -2.308 -2.202; H 1.663 -2.605 -3.810; H 0.833 -3.143 -2.311; H 1.864 0.082 -4.521; H 1.173 1.397 -3.511; H 2.616 0.514 -2.948; H -0.588 -1.222 -4.694; H -1.532 -1.694 -3.241; H -1.403 0.025 -3.692", "run_times": ["ωB97X-D3(BJ) relaxations of a neutral species, with its vibrations, and its single points in four functionals and with spin–orbit coupling, and its ions at that structure, its Hartree–Fock orbitals and its dipole in small fields, in PySCF (18 atoms): 736 s on 16 vCPUs (AMD EPYC).", "ωB97X-D3(BJ) single points of a neutral and its cation, with the neutral's Hartree–Fock orbitals and G0W0 levels, in PySCF (18 atoms): 196 s on 16 vCPUs (Intel Xeon)."]}